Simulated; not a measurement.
{"formula": "Cu6Sn5", "space_group": "C2/c", "property": "surface energy and work function", "of": {"face": "(1 3 2)", "termination": "Cu6Sn5, with Cu6Sn5 at 2.10 Å beneath it as cut"}, "method": {"name": "r²SCAN on a slab", "program": "dft", "known_error": "In our r²SCAN tests, work functions were 0.2 eV too low on average and up to 0.7 (37 faces of 16 crystals), and five elements' mean surface energies within 21% of measurement; compounds' are untested."}, "notes": ["The surface stress is rough: in our test on one face of a metal, it went from 0.8 to 1.9 N/m with the mesh and the thickness.", "The slab is bare and stoichiometric. A learned potential (PET-OMat) chose its cut and starting positions, from which r²SCAN relaxed it. A reconstruction may have been missed, and no other thickness was tried.", "The values leave out spin–orbit coupling.", "The remaining notes are on the crystal's structure and ground state.", "r²SCAN puts grey tin, the reference for Sn, about 0.1 eV per atom too far below white tin, the metal (against the real difference in Mehl et al., arXiv:2010.07168). So a metal's formation energy can be about 0.1 eV too high for each Sn atom, as our fit to measured intermetallics also finds, with a wide scatter. That changes its energy above the hull only where elemental Sn is a competing phase."], "values": {"surface_energy_J_per_m2": 0.84, "work_function_eV": 4.45, "tensile_surface_stress_averaged_over_directions_N_per_m": 1.1, "outer_atoms_move_out_from_slab_middle_A": {"Sn": {"least": -0.05, "greatest": 0.05}, "Cu": {"least": -0.23, "greatest": -0.07}}}, "structure": {"cell": {"a": 10.985, "b": 7.276, "c": 9.831, "beta": 98.58}, "sites": [["Cu", "4a", 0, 0, 0], ["Cu", "4e", 0, 0.1613, 0.25], ["Cu", "8f", 0.1013, 0.4749, 0.2034], ["Cu", "8f", 0.1938, 0.0047, 0.8914], ["Sn", "4e", 0, 0.801, 0.25], ["Sn", "8f", 0.1081, 0.3373, 0.4706], ["Sn", "8f", 0.2137, 0.1556, 0.1429]], "relaxed_in": "r²SCAN", "starting_structure": "a measured one from the Crystallography Open Database", "slab": {"atoms": 110, "thickness_A": 10.5, "surface_cell": {"a": 12.5, "b": 15.43, "gamma": 106.5}}}, "ground_state": {"method": "r²SCAN", "program": "dft", "energy_above_hull_meV_per_atom": 19, "magnetic_order": "none"}, "notes_on_the_results": {"notes": ["The cut breaks 23.8 Cu–Sn (2.62 to 2.85 Å), 5.4 Sn–Sn (3.31 to 3.34 Å) and 4.3 Cu–Cu (2.61 to 2.72 Å) bonds per nm², for the two new faces together."]}, "run_times": {"this_property": ["The learned potential PET-OMat, first guess at the structure, which DFT may not use (22 atoms): 9 s on 4 vCPUs (AMD EPYC).", "The learned potential PET-OMat, screening and relaxations of candidate slabs, 4 runs (at most 112 atoms): from 59 s (1 face) to 7.0 min (17 faces) on 16 vCPUs (AMD EPYC), summing to 11 min.", "r²SCAN relaxation in a fixed cell, 3 runs (110 atoms, cell with vacuum): from 91 min (8 k-points, 6 steps) to 2.6 h (9 k-points, 7 steps) on 16 vCPUs, summing to 6.4 h.", "r²SCAN single point, 3 runs (110 atoms, cell with vacuum): from 6.1 min (24 k-points) to 19 min (20 k-points) on 32 vCPUs, summing to 45 min.", "r²SCAN single point, 3 runs (22 atoms): from 3.2 min (620 k-points) to 20 min (576 k-points) on 16 vCPUs, summing to 32 min.", "Together these used 138 vCPU-hours.", "These runs were for 3 cuts of its faces together."]}}